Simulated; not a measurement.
{"formula": "Y2SiBr2", "space_group": "R-3m", "property": "Bader charges", "method": {"name": "r²SCAN+rVV10, with Bader's analysis of the density", "program": "our DFT code", "known_error": "In our tests on over 100 crystals, our DFT code's and VASP's mean charges of an element differed by 0.01 e in the median, and by about 0.3 e at most, in perchlorates, where our DFT code's match a calculation with all the electrons."}, "notes": ["A Bader charge is not an oxidation state: in a salt it's usually smaller, and in an alloy it also counts how the atoms share the space.", "Our own script averages the atoms' charges, and gives any maximum of the density on a bond between two like atoms of a non-metal or metalloid to those atoms."], "caution": "The crystal's structure or ground state is in some doubt; see the notes after the results.", "values": {"mean_charges_e": {"Y": 1.81, "Si": -2.1, "Br": -0.76}, "mean_basin_volumes_Å3": {"Y": 16.0, "Si": 34.2, "Br": 38.0}}, "structure": {"cell": {"a": 4.1, "c": 29.383}, "sites": [["Y", "6c", 0, 0, 0.3875], ["Si", "3a", 0, 0, 0], ["Br", "6c", 0, 0, 0.2194]], "relaxed_in": "r²SCAN+rVV10", "starting_structure": "a calculated one, made by putting other elements into a structure from the Materials Project or the Crystallography Open Database and relaxing it with the learned potential PET-OMat"}, "ground_state": {"method": "r²SCAN+rVV10", "program": "our DFT code", "energy_above_hull_meV_per_atom": 0, "magnetic_order": "none"}, "notes_on_the_results": {"notes": ["The remaining notes are on the crystal's structure and ground state.", "In r²SCAN+rVV10, a gap as narrow as this crystal's is often half the real one, or less."]}, "run_times": {"this_property": ["Our DFT code, r²SCAN+rVV10 single point with Bader charges (5 atoms, 338 k-points): 11 s on 4 vCPUs (Intel Xeon)."]}}